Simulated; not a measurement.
{"formula": "Ca2Mg2GeSi", "space_group": "P4mm", "property": "point defect", "of": {"defect": "Ca vacancy", "site": ["Ca", "1a", 0, 0, 0]}, "method": {"name": "r²SCAN supercell at one k-point, searched from several starting structures in PBEsol, corrected for its size, and set against HSE06's band edges", "program": "VASP 6.6.1, with our DFT code for the band edges and the permittivity, and pydefect 0.10.1 for the correction"}, "notes": ["At a charge of 0 or above, the vacancy's holes can bond the anions around it in many ways. So further starting structures brought those anions together, or moved one towards the empty site. The most promising new structures, if any, were also relaxed in r²SCAN, and count where it finds them clearly lower. A still lower one isn't ruled out."], "caution": "Some of these results are doubtful; see the notes after them.", "structure": {"cell": {"a": 4.391, "c": 7.295}, "sites": [["Ca", "1a", 0, 0, 0], ["Ca", "1b", 0.5, 0.5, 0.3086], ["Mg", "2c", 0.5, 0, 0.6554], ["Ge", "1a", 0, 0, 0.4214], ["Si", "1b", 0.5, 0.5, 0.8853]], "relaxed_in": "r²SCAN", "starting_structure": "a calculated one from the Open Quantum Materials Database"}, "values": {"host_band_gap_eV": 0.5, "stable_charges": [0, -1, -2], "transition_levels": [{"charges": "0/-1", "above_valence_band_eV": 0.01, "below_conduction_band_eV": 0.48, "kind": "shallow acceptor"}, {"charges": "-1/-2", "above_valence_band_eV": 0.04, "below_conduction_band_eV": 0.45, "kind": "shallow acceptor"}], "formation_energy_with_fermi_level_at_valence_band_top_eV": {"0": 1.48, "-1": 1.49, "-2": 1.54}, "formation_energy_with_fermi_level_in_mid_gap_eV": 1.04, "growth_for_these_energies": {"favours_the_defect": "most", "chemical_potentials_from_elements_at_0_K_eV": {"Ca": -1.18}, "in_equilibrium_with": ["the phases into which the crystal would decompose, in its place", "solid CaMgSi from the Materials Project", "solid CaSi₂ from the Materials Project", "solid Mg₂Si from the Materials Project"]}, "opposite_growth": {"chemical_potentials_from_elements_at_0_K_eV": {"Ca": -0.26}, "in_equilibrium_with": ["the phases into which the crystal would decompose, in its place", "solid CaMgGe from the Materials Project", "solid Ca₂Ge from the Materials Project", "solid CaMg₂ from the Materials Project"], "adds_to_formation_energy_eV": 0.92}}, "ground_state": {"method": "r²SCAN", "program": "our DFT code", "energy_above_hull_meV_per_atom": 24, "magnetic_order": "none"}, "notes_on_the_results": {"notes": ["Charges from +4 to −2 were calculated, in a supercell of 48 atoms whose images lie 11.4 Å apart. There, at one mean-value k-point, away from Γ, VASP relaxed 23 defect structures with PBEsol, and then, with r²SCAN, the best at each charge that the defect held. A relaxation stops, often at its first step in the second functional, once it is predicted to gain under 4 meV more in the first or 8 meV in the second, and that gain is counted. One that runs out of steps may have up to 50 meV left. The size correction (after Kumagai and Oba) uses a static permittivity of 23 to 27 by axis, from our DFT code's perturbation theory with r²SCAN. That functional gives this crystal a direct gap of only 0.32 eV, so the permittivity is a rough one, from a coarse k-mesh that avoids the points of high symmetry. Of two sites it is on the one that is lowest at a charge of −2, by 0.05 eV in PBEsol. Its other charges were started only there, and on another site its levels may differ.", "Aligned by the mean electrostatic potential, HSE06's valence-band top lies 0.16 eV below r²SCAN's, and its conduction-band bottom 0.06 eV above r²SCAN's, whose gap is 0.28 eV with the supercell's settings. Unless it is said below, a deep level stays put while those edges move, so its depth changes by that edge's shift.", "The level (0/−1) is shallow: no deeper state of its hole was found by a search that began in PBEsol, and a hydrogen-like model with a calculated band mass of 0.52 free-electron masses binds it by roughly 0.011 eV. The level (−1/−2) is shallow: no deeper state of its hole was found by a search that began in PBEsol, and a hydrogen-like model with a calculated band mass of 0.52 free-electron masses binds it by roughly 0.044 eV.", "At a charge of −2, its nearest Ge (at first 3.07 Å away) moves about 0.05 Å outwards, its 4 nearest Si (at first 3.22 Å away) move about 0.15 Å outwards, and its 4 nearest Mg (at first 3.34 Å away) move about 0.15 Å inwards.", "These energies put the crystal 24 meV per atom above its competing phases of other formulas, which is within the functional's error, so it is taken as level with them, which narrows the chemical potentials' range or fixes them.", "With the Fermi level at the valence-band top, the formation energy is 5.30 eV at a charge of +4, 4.11 eV at +3, 3.70 eV at +2 and 3.10 eV at +1. By these runs those charges are never stable, and in a larger cell the defect may not keep them.", "The remaining notes are on the crystal's structure and ground state.", "In r²SCAN, a gap as narrow as this crystal's is often half the real one, or less."], "on_the_method": {"known_error": "This sort of defect wasn't checked systematically, but donors' levels deeper than 0.1 eV were 0.4 eV from measured ones on average, and anion vacancies' 0.6 eV; formation energies were 0.5 eV off for Schottky and Frenkel pairs, nearly all in halides, and a like calculation of neutral oxygen vacancies was 0.8 eV off."}}, "run_times": {"this_property": ["Our DFT code, r²SCAN single point (6 atoms, 64 k-points): 7 s on 4 vCPUs (Intel Xeon).", "Our DFT code, HSE06 single point with band energies, 6 runs (6 atoms, 108 k-points): from 31 s (bands at 4 k-points) to 97 s (bands at 6 k-points) on 16 vCPUs, summing to 6.1 min.", "Our DFT code, r²SCAN single point with band energies (6 atoms, 128 k-points, bands at 4 k-points): 9 s on 4 vCPUs (Intel Xeon).", "Our DFT code, r²SCAN DFPT permittivity and Born charges with their ground state (6 atoms, 75 k-points): 3.2 min on 4 vCPUs (Intel Xeon).", "Our DFT code, r²SCAN DFPT Γ-point phonons with their ground state (6 atoms, 75 k-points): 10 min on 4 vCPUs (Intel Xeon).", "pydefect, finite-size charge corrections, 22 runs: 2 to 3 s each on 4 vCPUs, summing to 45 s.", "Its runs, timed or not, include those on the perfect crystal, and any on an element, but not those behind its hull of competing phases."]}}